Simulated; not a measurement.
{"material": "amorphous SiO₂/largely crystalline HfO₂ with an oxide layer of 75% Sn and 25% Ti", "family": "dipole layers between amorphous silica and largely crystalline hafnia", "design": {"dopant": "Ti", "codopant": "Sn", "share": 75}, "added_cations_1e14_per_cm2": {"Sn": 5.44, "Ti": 1.81}, "method": "Learned potentials made this structure. NEP89 quenched the two films, and PET-MAD relaxed them, and then, with every mass set to 25 u, melted the middle of the stack at 5000 K, held it at 3200 K for 4.5 ps, cooled it to 1400 K in 9 ps and then to 100 K, and relaxed it. r²SCAN at 500 eV (PAW, Γ point, dipole correction) then relaxed it for up to 12 steps, towards 0.12 eV/Å. Atoms tagged 0 stayed where the potentials put them, and those tagged 2 moved as one body. The undoped stacks' and crystalline oxides' values were calculated beforehand in the DFT code, with the same PAW files. A threshold shift is the vacuum step of a blank, which is the same stack with a layer of HfO₂, less this stack's.", "check_against_measurements": "This method missed its check: for six elements, differences between mean shifts were 0.32 V off, where 0.25 was allowed and predicting no change gives 0.44. That supports a large change's direction, and not its size. The other quantities are unchecked. No measured shift was compared for Sn. Measured with Ti alone, in other stacks: about +0.25 V for 1 nm of its oxide (Maeng et al., Applied Physics Letters 96, 082905, 2010).", "limits": "There is no silicon channel, gate metal or fixed charge, and the layer was put at the interface by hand. The potentials have no explicit long-range electrostatics. PET-MAD's energies favour large dipoles more than r²SCAN's do, so it probably exaggerates differences between layers. The slab's free faces can set its gap. The melt's height is fixed by an assumed volume for each oxide, which the added thickness mostly repeats.", "note": "This is one small glass. Its step scatters from glass to glass by 0.6 to 1.2 V, depending on the layer, so only the mean of many is a prediction. A state's shares are as the DFT code divides it among the atoms, and another division would give other shares.", "zero_of_the_shifts": "The blank only adds HfO₂ to HfO₂, which should shift nothing, yet its vacuum step lies 0.26 ± 0.05 V from that of the stack with no layer, for an unknown cause. So the zero of these shifts is unsure by about that much, and those from the blank were mostly more negative than the measured ones. This layer's mean shift is negative from the blank and positive from the stack with no layer, so the calculation doesn't show which way it moves a threshold.", "threshold_shift_of_all_cells_V": {"mean": -0.177, "standard_error": 0.064, "cells": 120, "mean_from_the_stack_with_no_layer": 0.059}, "r2SCAN": {"vacuum_step_hafnia_less_silica_eV": -0.071, "slab_gap_eV": 0.804, "highest_filled_state_shares": {"O": 0.94, "Si": 0.0, "Hf": 0.04, "Ti": 0.0, "Sn": 0.02}, "lowest_empty_state_shares": {"O": 0.53, "Si": 0.02, "Hf": 0.0, "Ti": 0.03, "Sn": 0.41}, "threshold_shift_V": -1.1, "largest_force_left_eV_per_angstrom": 0.214, "dopants": {"Sn": {"effective_coordination_number": 4.48, "oxygen_bond_angstrom": 2.0, "share_of_its_oxygens_on_Si": 0.32, "share_of_its_oxygens_on_Hf": 0.41}, "Ti": {"effective_coordination_number": 3.92, "oxygen_bond_angstrom": 1.842, "share_of_its_oxygens_on_Si": 0.44, "share_of_its_oxygens_on_Hf": 0.22}}, "Si_O_Si_bridges": 41, "oxygens_on_one_Si": 14, "O_O_bonds": 0}, "structure_from_the_learned_potentials": {"cell_angstrom": [10.5, 10.5, 29.0], "elements": "O O O O O Si Si O O O O O O O Si O O Si O O O Si Si Si Si O O Si O O O Si O Si O O O O O O O Si O O O Si O Si O O Si Si O O Si O Si O O Si Si O O O Si O Si O O Si O Si Hf Hf Hf Hf Hf O O O O Hf O O Hf O Hf Hf Hf O O O O Hf O Hf O O O O O O O O O O O O O O O Hf Hf O Hf O Hf O O O Hf O Hf O O O O Hf O Hf O Hf Hf Hf O O O O O O O O O Hf O O Ti O Sn O Sn O O Sn O O O O O O O O O O Sn Ti Sn Sn", "tags": "111011110011111000011110100010110000011011011000010000010010110001100001212121212122212122111222111222212211211212212212111122111111212212212211111111111111111111111111", "positions_angstrom": [[7.326, 8.485, 18.644], [4.682, 7.677, 11.04], [2.085, 4.663, 10.056], [6.349, 4.383, 5.706], [6.888, 9.06, 9.14], [3.182, 7.52, 11.665], [1.99, 4.919, 11.699], [9.744, 4.451, 13.814], [3.03, 7.819, 6.059], [0.044, 4.913, 8.437], [0.0, 0.47, 9.688], [10.419, 6.828, 14.659], [8.061, 0.558, 10.395], [6.62, 6.658, 12.332], [7.786, 7.675, 12.866], [4.617, 9.996, 6.227], [5.6, 1.878, 5.713], [1.66, 4.864, 8.493], [2.139, 3.711, 7.461], [2.896, 8.701, 12.74], [7.55, 8.971, 11.869], [2.548, 9.909, 18.786], [2.464, 8.933, 9.332], [7.954, 4.515, 5.971], [5.796, 6.478, 10.942], [3.749, 8.804, 8.408], [10.024, 2.492, 7.392], [2.183, 3.877, 5.84], [5.194, 5.0, 10.99], [4.959, 3.397, 7.786], [9.063, 6.802, 12.454], [10.132, 5.947, 13.31], [3.728, 3.622, 5.41], [8.817, 10.15, 6.107], [9.662, 0.844, 5.375], [1.021, 2.878, 5.245], [1.15, 9.013, 8.405], [8.863, 1.856, 14.884], [6.511, 6.602, 9.457], [2.187, 6.271, 7.898], [0.643, 5.71, 12.066], [3.587, 0.8, 10.965], [5.723, 0.973, 8.185], [9.305, 8.696, 9.929], [2.697, 10.32, 10.074], [6.803, 7.678, 8.258], [1.872, 5.429, 5.431], [10.202, 9.527, 8.889], [5.679, 7.827, 7.089], [4.011, 2.052, 10.006], [5.149, 3.364, 6.158], [10.038, 2.383, 5.764], [9.385, 9.998, 7.608], [8.171, 4.303, 7.586], [5.798, 0.552, 6.603], [6.428, 2.779, 10.008], [9.48, 3.697, 8.334], [8.848, 3.365, 5.224], [2.621, 1.041, 12.242], [4.233, 8.568, 6.894], [7.887, 9.448, 10.363], [9.263, 2.933, 9.741], [7.244, 10.468, 6.224], [8.555, 5.945, 5.454], [9.135, 7.288, 6.173], [8.114, 8.188, 14.373], [5.292, 2.325, 8.984], [8.223, 7.359, 7.532], [0.26, 7.228, 6.351], [1.817, 6.752, 6.387], [8.934, 8.699, 5.372], [9.429, 1.456, 10.43], [0.94, 1.349, 23.339], [5.022, 4.853, 19.642], [3.535, 3.099, 22.254], [10.217, 8.152, 19.43], [8.783, 6.599, 22.231], [3.833, 3.184, 20.285], [2.418, 4.847, 21.959], [3.726, 6.494, 20.131], [7.663, 4.85, 21.946], [2.183, 3.293, 17.724], [4.906, 3.103, 23.728], [7.348, 10.093, 23.764], [6.2, 1.347, 23.35], [6.686, 6.95, 16.53], [3.536, 6.6, 22.252], [7.63, 3.189, 18.528], [8.781, 10.098, 22.23], [2.092, 3.096, 23.776], [3.922, 0.562, 14.612], [1.201, 5.069, 17.746], [0.235, 9.511, 14.986], [6.2, 4.848, 23.348], [10.15, 3.098, 23.706], [0.944, 4.846, 23.341], [5.324, 8.298, 14.284], [2.091, 3.62, 12.59], [8.921, 4.752, 18.109], [4.945, 1.355, 21.769], [4.945, 8.349, 21.768], [7.349, 6.599, 23.762], [2.09, 6.599, 23.768], [3.732, 10.017, 19.978], [7.664, 8.348, 21.944], [10.192, 1.352, 21.75], [6.262, 10.412, 19.694], [9.026, 3.133, 20.118], [10.193, 8.353, 21.751], [6.389, 4.722, 18.063], [0.611, 1.872, 17.3], [6.202, 8.346, 23.346], [7.629, 6.442, 18.178], [7.348, 3.1, 23.764], [0.944, 8.35, 23.339], [3.115, 10.168, 17.281], [3.533, 10.102, 22.251], [4.904, 10.102, 23.723], [4.466, 8.017, 18.246], [2.089, 10.099, 23.772], [4.38, 1.012, 16.587], [9.002, 6.614, 20.038], [5.013, 1.576, 19.686], [6.33, 6.51, 19.833], [10.151, 6.6, 23.706], [4.904, 6.6, 23.728], [1.039, 3.146, 19.488], [5.58, 8.415, 19.772], [8.659, 1.446, 18.206], [2.651, 6.587, 18.267], [4.951, 0.144, 11.608], [10.43, 4.871, 19.482], [8.781, 3.1, 22.231], [10.281, 1.431, 19.497], [2.417, 1.351, 21.956], [10.192, 4.847, 21.753], [4.755, 2.77, 13.271], [2.419, 8.352, 21.958], [4.943, 4.853, 21.768], [9.371, 10.015, 19.974], [10.148, 10.104, 23.705], [7.664, 1.348, 21.953], [9.552, 7.543, 17.493], [7.358, 10.353, 17.859], [3.251, 7.012, 16.36], [1.693, 8.521, 18.641], [9.128, 2.805, 13.39], [6.119, 1.688, 17.719], [4.521, 9.726, 13.312], [3.114, 2.675, 15.868], [2.873, 2.323, 13.876], [9.872, 1.732, 11.969], [3.622, 1.893, 18.25], [10.27, 0.82, 15.862], [8.921, 9.932, 16.6], [2.181, 7.77, 10.407], [6.329, 3.082, 20.024], [3.088, 6.021, 12.193], [7.57, 3.216, 12.678], [1.415, 0.371, 19.374], [5.768, 9.913, 16.591], [0.998, 6.543, 19.762], [1.034, 1.408, 14.264], [3.644, 4.751, 18.164], [5.009, 7.936, 16.257], [9.532, 8.181, 15.61], [5.842, 3.354, 11.809], [0.788, 10.274, 12.883]]}, "structure_after_r2SCAN": {"cell_angstrom": [10.5, 10.5, 29.0], "elements": "O O O O O Si Si O O O O O O O Si O O Si O O O Si Si Si Si O O Si O O O Si O Si O O O O O O O Si O O O Si O Si O O Si Si O O Si O Si O O Si Si O O O Si O Si O O Si O Si Hf Hf Hf Hf Hf O O O O Hf O O Hf O Hf Hf Hf O O O O Hf O Hf O O O O O O O O O O O O O O O Hf Hf O Hf O Hf O O O Hf O Hf O O O O Hf O Hf O Hf Hf Hf O O O O O O O O O Hf O O Ti O Sn O Sn O O Sn O O O O O O O O O O Sn Ti Sn Sn", "tags": "111011110011111000011110100010110000011011011000010000010010110001100001212121212122212122111222111222212211211212212212111122111111212212212211111111111111111111111111", "positions_angstrom": [[7.475, 8.328, 18.064], [4.65, 7.736, 11.102], [2.214, 4.651, 10.001], [6.349, 4.383, 5.706], [6.907, 9.086, 9.096], [3.115, 7.634, 11.683], [2.048, 4.978, 11.605], [9.814, 4.652, 13.744], [3.03, 7.819, 6.059], [0.044, 4.913, 8.437], [0.044, 0.456, 9.671], [10.756, 7.073, 14.13], [8.11, 0.55, 10.48], [6.627, 6.456, 12.232], [7.721, 7.58, 12.749], [4.617, 9.996, 6.227], [5.6, 1.878, 5.713], [1.66, 4.864, 8.493], [2.139, 3.711, 7.461], [2.856, 8.956, 12.623], [7.391, 8.892, 11.786], [2.752, 9.75, 18.292], [2.458, 8.941, 9.307], [7.954, 4.515, 5.971], [5.699, 6.484, 10.896], [3.749, 8.804, 8.408], [10.024, 2.492, 7.392], [2.183, 3.877, 5.84], [5.038, 5.021, 10.897], [4.959, 3.397, 7.786], [9.029, 6.815, 12.187], [10.196, 6.062, 13.005], [3.728, 3.622, 5.41], [8.817, 10.15, 6.107], [9.662, 0.844, 5.375], [1.021, 2.878, 5.245], [1.15, 9.013, 8.405], [8.965, 2.057, 14.724], [6.448, 6.627, 9.446], [2.187, 6.271, 7.898], [0.579, 5.604, 11.731], [3.597, 0.864, 10.788], [5.723, 0.973, 8.185], [9.31, 8.72, 9.955], [2.632, 10.341, 10.05], [6.803, 7.678, 8.258], [1.872, 5.429, 5.431], [10.202, 9.527, 8.889], [5.679, 7.827, 7.089], [3.946, 2.105, 9.839], [5.149, 3.364, 6.158], [10.038, 2.383, 5.764], [9.385, 9.998, 7.608], [8.171, 4.303, 7.586], [5.798, 0.552, 6.603], [6.451, 2.783, 9.961], [9.48, 3.697, 8.334], [8.848, 3.365, 5.224], [2.634, 1.262, 12.057], [4.233, 8.568, 6.894], [7.871, 9.445, 10.346], [9.313, 2.909, 9.764], [7.244, 10.468, 6.224], [8.555, 5.945, 5.454], [9.135, 7.288, 6.173], [8.192, 8.058, 14.221], [5.302, 2.338, 8.951], [8.223, 7.359, 7.532], [0.26, 7.228, 6.351], [1.817, 6.752, 6.387], [8.934, 8.699, 5.372], [9.482, 1.426, 10.414], [1.101, 1.24, 22.833], [5.291, 4.784, 19.174], [3.696, 2.991, 21.748], [10.475, 8.071, 19.051], [8.944, 6.491, 21.725], [3.931, 3.111, 19.66], [2.579, 4.739, 21.453], [3.953, 6.422, 19.635], [7.824, 4.742, 21.44], [2.653, 3.171, 17.794], [5.066, 2.995, 23.222], [7.509, 9.985, 23.258], [6.361, 1.239, 22.844], [6.805, 6.689, 16.014], [3.697, 6.492, 21.746], [7.86, 3.084, 18.035], [8.942, 9.99, 21.724], [2.253, 2.988, 23.269], [4.03, 0.599, 14.242], [1.499, 4.845, 17.457], [0.11, 9.861, 14.195], [6.361, 4.74, 22.842], [10.311, 2.99, 23.2], [1.105, 4.738, 22.835], [5.517, 8.216, 13.839], [2.196, 3.742, 12.578], [9.166, 4.629, 17.608], [5.106, 1.247, 21.263], [5.106, 8.241, 21.261], [7.51, 6.491, 23.256], [2.252, 6.491, 23.262], [3.941, 9.791, 19.476], [7.825, 8.24, 21.437], [10.353, 1.244, 21.243], [6.499, 10.262, 19.227], [9.191, 2.983, 19.601], [10.354, 8.244, 21.245], [6.637, 4.582, 17.584], [0.997, 1.817, 17.096], [6.362, 8.238, 22.84], [7.837, 6.3, 17.652], [7.509, 2.992, 23.258], [1.105, 8.242, 22.833], [3.275, 9.979, 16.749], [3.694, 9.994, 21.745], [5.065, 9.994, 23.217], [4.649, 7.876, 17.756], [2.25, 9.991, 23.266], [4.632, 0.821, 16.219], [9.215, 6.537, 19.492], [5.318, 1.437, 19.262], [6.573, 6.395, 19.338], [10.312, 6.492, 23.199], [5.065, 6.492, 23.221], [1.236, 3.03, 19.296], [5.748, 8.258, 19.297], [9.005, 1.388, 17.54], [2.854, 6.47, 17.785], [4.967, 0.218, 11.364], [10.633, 4.773, 19.046], [8.942, 2.991, 21.725], [10.534, 1.324, 19.073], [2.578, 1.243, 21.45], [10.353, 4.739, 21.247], [4.974, 2.835, 13.103], [2.58, 8.244, 21.452], [5.104, 4.745, 21.262], [9.44, 9.939, 19.396], [10.309, 9.996, 23.199], [7.825, 1.24, 21.447], [9.723, 7.4, 16.912], [7.616, 10.212, 17.484], [3.405, 6.89, 15.84], [1.864, 8.377, 18.079], [9.351, 2.983, 13.276], [6.4, 1.544, 17.302], [4.719, 9.732, 13.04], [3.535, 2.654, 15.752], [3.145, 2.574, 13.843], [10.126, 1.581, 11.947], [3.866, 1.48, 17.925], [10.34, 1.032, 15.754], [9.336, 9.833, 16.208], [2.156, 7.798, 10.393], [6.528, 2.998, 19.548], [2.974, 6.162, 12.248], [7.856, 3.284, 12.386], [1.583, 0.116, 18.996], [6.039, 9.768, 16.133], [1.205, 6.459, 19.321], [1.199, 1.778, 14.21], [3.986, 4.719, 17.658], [5.19, 7.755, 15.828], [9.718, 8.17, 15.246], [6.049, 3.556, 11.714], [1.087, 10.824, 12.846]]}, "run_times": ["melt and quench of 2 cells with the learned potential PET-MAD, 64 runs (168 atoms): 2,033 to 5,583 s each on 4 vCPUs (AMD EPYC, Intel Xeon).", "r²SCAN relaxation, 127 runs (168 atoms): 109 to 1,089 s each on 16 vCPUs (AMD EPYC, Intel Xeon).", "HSE06 single point, 3 runs (168 atoms): 490 to 1,494 s each on 16 vCPUs (AMD EPYC, Intel Xeon)."]}